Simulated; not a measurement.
{"formula": "Ba2CoSi2O7", "space_group": "P-42_1m", "property": "phonon spectrum", "method": {"name": "harmonic phonons by finite displacements in r²SCAN+U", "program": "The DFT code for the forces and phonopy 4.13 for the interpolation, with our own scripts for the force constants and sums", "known_error": "In our tests of r²SCAN on magnetic insulators, mostly with a U, the highest optical frequency at Γ, without any longitudinal shift, was typically 1% from the measured one and at worst 35% (17 crystals), and the entropy, which lacks the spins' part, up to 22% too low (4)."}, "notes": ["The force constants are from frozen waves at 6 distinct wavevectors, on a superlattice that is at least 10 Å across.", "The LO–TO splitting is from Born charges and ε∞ found by perturbation theory with PBEsol+U, on the crystal as relaxed in PBEsol+U, with a U of 3.32 eV on Co, so the longitudinal modes and the highest frequency are less sure than the rest.", "The optical frequencies at Γ are without the shift of the longitudinal modes.", "The sums over the modes are given whether or not the crystal survives to each temperature, and leave out anharmonicity, thermal expansion and the spins' part.", "An instability between the calculated wavevectors could be missed, as could a weak one to a uniform strain.", "The Debye temperature is that of a Debye spectrum with the same mean frequency, and can lie far from the usual one, which rests on the sound waves.", "The dispersion's lines are in the reciprocal axes of the conventional cell, and run from Γ up to the wave that doubles the primitive cell. A point with * is interpolated, which is least sure for the lowest branches, and can make a real mode imaginary. At ζ = 0 the longitudinal modes have their shift for that direction.", "The remaining notes are on the crystal's structure and ground state.", "In our tests on oxides, the gap in r²SCAN with a U missed measured ones by 0.5 eV on average, and was about as often too wide as too narrow.", "r²SCAN+U can choose the wrong magnetic order, or give one to a crystal that really has none."], "values": {"has_imaginary_modes": false, "highest_frequency_cm-1": 1047, "optical_frequencies_at_gamma_cm-1": [59, 80, 80, 92, 102, 104, 104, 115, 117, 117, 131, 134, 134, 139, 144, 146, 158, 180, 180, 189, 189, 191, 195, 195, 208, 228, 241, 255, 255, 259, 262, 291, 312, 312, 320, 320, 344, 400, 415, 415, 428, 437, 450, 452, 455, 461, 461, 517, 517, 545, 545, 568, 572, 629, 645, 812, 812, 876, 878, 878, 885, 888, 954, 958, 958, 974, 983, 986, 986], "highest_longitudinal_frequency_at_gamma_cm-1": 1041, "frequencies_at_zone_boundary_cm-1": {"X": [54, 54, 57, 57, 83, 83, 88, 88, 96, 96, 116, 116, 131, 131, 132, 132, 142, 142, 155, 155, 175, 175, 183, 183, 204, 204, 217, 217, 235, 235, 248, 248, 261, 261, 309, 309, 317, 317, 323, 323, 409, 409, 432, 432, 443, 443, 455, 455, 488, 488, 510, 510, 542, 542, 574, 574, 638, 638, 820, 820, 876, 876, 886, 886, 931, 931, 971, 971, 978, 978, 995, 995], "M": [60, 60, 72, 72, 75, 75, 82, 82, 102, 102, 120, 120, 123, 123, 125, 125, 148, 148, 161, 161, 172, 172, 179, 179, 207, 207, 220, 220, 220, 220, 252, 252, 260, 260, 297, 297, 318, 318, 348, 348, 415, 415, 425, 425, 451, 451, 456, 456, 459, 459, 515, 515, 542, 542, 576, 576, 641, 641, 825, 825, 873, 873, 885, 885, 926, 926, 974, 974, 977, 977, 995, 995], "Z": [63, 63, 64, 81, 82, 82, 85, 98, 98, 104, 104, 107, 118, 124, 131, 131, 136, 140, 143, 144, 144, 145, 177, 177, 200, 200, 215, 216, 233, 234, 248, 256, 256, 264, 309, 309, 319, 320, 340, 340, 401, 424, 424, 428, 438, 449, 453, 462, 462, 473, 502, 502, 539, 539, 574, 584, 636, 639, 812, 812, 876, 876, 880, 883, 889, 944, 970, 970, 984, 984, 992, 1047], "R": [66, 66, 75, 75, 80, 80, 97, 97, 101, 101, 115, 115, 119, 119, 125, 125, 139, 139, 141, 141, 164, 164, 180, 180, 189, 189, 216, 216, 233, 233, 236, 236, 260, 260, 308, 308, 320, 320, 340, 340, 415, 415, 437, 437, 446, 446, 456, 456, 466, 466, 496, 496, 541, 541, 577, 577, 637, 637, 818, 818, 875, 875, 883, 883, 916, 916, 976, 976, 984, 984, 1015, 1015], "A": [69, 69, 80, 80, 81, 81, 92, 92, 98, 98, 115, 115, 118, 118, 129, 129, 135, 135, 155, 155, 166, 166, 179, 179, 180, 180, 223, 223, 226, 226, 242, 242, 259, 259, 299, 299, 329, 329, 337, 337, 418, 418, 436, 436, 450, 450, 457, 457, 462, 462, 493, 493, 542, 542, 575, 575, 638, 638, 825, 825, 873, 873, 879, 879, 920, 920, 979, 979, 991, 991, 1003, 1003]}, "dispersion_cm-1": {"(ζ, 0, 0)": {"ζ = 0": [0, 0, 0, 59, 79, 80, 92, 102, 104, 105, 115, 117, 124, 131, 134, 137, 139, 144, 146, 158, 180, 187, 189, 191, 194, 195, 208, 208, 228, 241, 255, 259, 262, 267, 291, 312, 317, 321, 327, 344, 400, 415, 428, 431, 437, 450, 452, 455, 461, 496, 517, 517, 545, 545, 568, 572, 629, 645, 812, 824, 876, 878, 885, 888, 920, 954, 958, 968, 974, 983, 986, 1001], "ζ = 1/4*": [30, 31, 52, 62, 76, 84, 87, 94, 100, 105, 119, 119, 125, 126, 133, 136, 137, 147, 148, 157, 177, 180, 188, 189, 196, 202, 209, 210, 236, 243, 246, 251, 256, 272, 302, 311, 315, 319, 319, 338, 403, 413, 431, 431, 440, 446, 453, 455, 470, 498, 511, 515, 543, 543, 570, 574, 632, 643, 815, 823, 876, 877, 885, 887, 923, 941, 969, 969, 974, 982, 989, 1000], "ζ = 1/2": [54, 54, 57, 57, 83, 83, 88, 88, 96, 96, 116, 116, 131, 131, 132, 132, 142, 142, 155, 155, 175, 175, 183, 183, 204, 204, 217, 217, 235, 235, 248, 248, 261, 261, 309, 309, 317, 317, 323, 323, 409, 409, 432, 432, 443, 443, 455, 455, 488, 488, 510, 510, 542, 542, 574, 574, 638, 638, 820, 820, 876, 876, 886, 886, 931, 931, 971, 971, 978, 978, 995, 995]}, "(ζ, ζ, 0)": {"ζ = 0": [0, 0, 0, 59, 79, 80, 92, 102, 104, 105, 115, 117, 124, 131, 134, 137, 139, 144, 146, 158, 180, 187, 189, 191, 194, 195, 208, 208, 228, 241, 255, 259, 262, 267, 291, 312, 317, 321, 327, 344, 400, 415, 428, 431, 437, 450, 452, 455, 461, 496, 517, 517, 545, 545, 568, 572, 629, 645, 812, 824, 876, 878, 885, 888, 920, 954, 958, 968, 974, 983, 986, 1001], "ζ = 1/4*": [38, 43, 64, 69, 79, 82, 85, 89, 99, 105, 113, 119, 120, 129, 131, 131, 145, 148, 155, 158, 176, 176, 183, 185, 198, 200, 210, 217, 231, 239, 250, 251, 257, 266, 306, 308, 318, 318, 318, 346, 406, 414, 428, 432, 442, 447, 452, 456, 463, 493, 508, 517, 541, 543, 573, 575, 635, 644, 818, 825, 875, 876, 884, 886, 925, 936, 970, 973, 974, 981, 990, 999], "ζ = 1/2": [60, 60, 72, 72, 75, 75, 82, 82, 102, 102, 120, 120, 123, 123, 125, 125, 148, 148, 161, 161, 172, 172, 179, 179, 207, 207, 220, 220, 220, 220, 252, 252, 260, 260, 297, 297, 318, 318, 348, 348, 415, 415, 425, 425, 451, 451, 456, 456, 459, 459, 515, 515, 542, 542, 576, 576, 641, 641, 825, 825, 873, 873, 885, 885, 926, 926, 974, 974, 977, 977, 995, 995]}, "(0, 0, ζ)": {"ζ = 0": [0, 0, 0, 59, 79, 79, 92, 102, 104, 104, 115, 117, 117, 131, 134, 134, 144, 146, 149, 162, 180, 180, 189, 189, 191, 195, 195, 228, 241, 255, 255, 258, 262, 263, 291, 312, 312, 321, 321, 344, 400, 415, 415, 428, 437, 450, 455, 457, 461, 461, 517, 517, 545, 545, 572, 590, 629, 648, 812, 812, 876, 878, 878, 886, 888, 954, 958, 958, 983, 986, 986, 1041], "ζ = 1/4*": [44, 44, 61, 79, 79, 81, 88, 93, 101, 101, 115, 115, 119, 129, 130, 131, 131, 139, 146, 155, 162, 162, 181, 181, 199, 199, 204, 222, 236, 249, 254, 255, 255, 264, 302, 310, 310, 331, 331, 336, 400, 419, 419, 428, 438, 451, 452, 462, 462, 465, 510, 510, 541, 541, 573, 587, 632, 644, 812, 812, 877, 877, 878, 884, 889, 949, 964, 964, 985, 985, 988, 1044], "ζ = 1/2": [63, 63, 64, 81, 82, 82, 85, 98, 98, 104, 104, 107, 118, 124, 131, 131, 136, 140, 143, 144, 144, 145, 177, 177, 200, 200, 215, 216, 233, 234, 248, 256, 256, 264, 309, 309, 319, 320, 340, 340, 401, 424, 424, 428, 438, 449, 453, 462, 462, 473, 502, 502, 539, 539, 574, 584, 636, 639, 812, 812, 876, 876, 880, 883, 889, 944, 970, 970, 984, 984, 992, 1047]}}, "density_of_states": {"bin_width_cm-1": 100, "percent_of_modes": [12, 23, 12, 8, 15, 8, 3, 0, 9, 10, 1]}, "mean_frequency_cm-1": 401, "mean_frequency_by_element_cm-1": {"Ba": 104, "Co": 205, "Si": 581, "O": 463}, "debye_temperature_of_the_mean_frequency_K": 770, "widest_gap_cm-1": 164, "branch_groups": [{"branches": 34, "range_cm-1": [0, 272], "kinetic_energy_percent": {"O": 41, "Ba": 35, "Co": 15}}, {"branches": 6, "range_cm-1": [291, 348], "kinetic_energy_percent": {"O": 83, "Si": 10}}, {"branches": 12, "range_cm-1": [400, 517], "kinetic_energy_percent": {"O": 79, "Si": 16}}, {"branches": 2, "range_cm-1": [539, 545], "kinetic_energy_percent": {"O": 81, "Si": 16}}, {"branches": 2, "range_cm-1": [568, 590], "kinetic_energy_percent": {"O": 76, "Si": 21}}, {"branches": 2, "range_cm-1": [629, 648], "kinetic_energy_percent": {"Si": 53, "O": 46}}, {"branches": 2, "range_cm-1": [812, 825], "kinetic_energy_percent": {"O": 85, "Si": 15}}, {"branches": 12, "range_cm-1": [873, 1047], "kinetic_energy_percent": {"O": 64, "Si": 36}}], "zero_point_energy_meV_per_atom": 74.7, "vibrational_free_energy_meV_per_atom": {"50 K": 74, "100 K": 72, "200 K": 62, "298 K": 44, "600 K": -46, "1000 K": -218}, "vibrational_entropy_J_per_K_mol_atoms": {"50 K": 1.9, "100 K": 6.2, "200 K": 14.3, "298 K": 20.8, "600 K": 35.1, "1000 K": 47.0}, "isochoric_heat_capacity_J_per_K_mol_atoms": {"50 K": 3.9, "100 K": 8.8, "200 K": 14.6, "298 K": 18.0, "600 K": 22.4, "1000 K": 23.9}, "isochoric_specific_heat_at_298_K_J_per_g_K": 0.431, "mean_on_site_force_constant_N_per_m": {"Ba": 108, "Co": 191, "Si": 723, "O": 276}, "rms_displacement_along_one_axis_at_298_K_Å": {"Ba": 0.087, "Co": 0.082, "Si": 0.073, "O": 0.097}, "rms_displacement_along_one_axis_at_0_K_Å": {"Ba": 0.037, "Co": 0.043, "Si": 0.042, "O": 0.06}, "rms_displacement_by_axis_at_298_K_Å": {"Ba": {"c": 0.086, "perpendicular to c": 0.088}, "Co": {"c": 0.091, "perpendicular to c": 0.077}, "Si": {"c": 0.071, "perpendicular to c": 0.074}, "O": {"c": 0.091, "perpendicular to c": 0.1}}}, "structure": {"cell": {"a": 8.239, "c": 5.415}, "sites": [["Ba", "4e", 0.1653, 0.6653, 0.4907], ["Co", "2a", 0, 0, 0], ["Si", "4e", 0.3636, 0.8636, 0.0419], ["O", "2c", 0, 0.5, 0.8632], ["O", "4e", 0.3602, 0.8602, 0.7459], ["O", "8f", 0.078, 0.1962, 0.8222]], "relaxed_in": "r²SCAN+U (U = 2.3 eV on Co)", "starting_structure": "a measured one from the Crystallography Open Database"}, "ground_state": {"method": "r²SCAN+U", "program": "dft", "energy_above_hull_meV_per_atom": 0, "magnetic_order": "antiferromagnetic"}, "notes_on_the_results": {"notes": ["The zone's boundary is listed only where a wave doubles the cell. The softest mode there has 72% of its kinetic energy on Ba and 14% on O, and moves the atoms mostly perpendicular to c. Ba moves furthest.", "The forces are those of its calculated antiferromagnetic order at 0 K."]}, "run_times": {"this_property": ["r²SCAN+U single point (24 atoms, 32 k-points, spin-polarised): 43 s on 4 vCPUs (AMD EPYC).", "r²SCAN+U single point, 92 runs (spin-polarised): from 16 s (24 atoms, 32 k-points) to 2.3 min (48 atoms, 16 k-points) on 16 vCPUs, summing to 65 min.", "PBEsol+U single point, 4 runs (24 atoms, spin-polarised): from 14 s (16 k-points, light settings) to 23 s (24 k-points) on 4 vCPUs (AMD EPYC), summing to 73 s.", "PBEsol+U single point (24 atoms, 175 k-points, spin-polarised): 23 s on 16 vCPUs (AMD EPYC).", "PBEsol+U search for the lowest filling of the orbitals, 2 runs (24 atoms, 8 k-points, spin-polarised, light settings): 13 to 33 s each on 4 vCPUs (AMD EPYC).", "PBEsol+U relaxation (24 atoms, 24 k-points, spin-polarised, 6 steps): 17 s on 16 vCPUs (AMD EPYC).", "PBEsol+U single point with band energies, 2 runs (24 atoms, 175 k-points, spin-polarised): 36 s (bands at 31 k-points) and 42 s (bands at 44 k-points) on 16 vCPUs (AMD EPYC).", "PBEsol+U DFPT permittivity and Born charges with their ground state (24 atoms, 24 k-points, 96-point k-mesh for the field's response in a reduced basis, spin-polarised): 3.1 min on 16 vCPUs (AMD EPYC).", "phonopy, phonon spectrum and thermal properties from given force constants (24 atoms): 5 s on 4 vCPUs (Intel Xeon).", "phonopy, phonon density of states from given force constants (24 atoms): 2 s on 4 vCPUs (Intel Xeon).", "phonopy, phonon dispersion from given force constants (24 atoms): 2 s on 4 vCPUs (Intel Xeon).", "Together these used 19 vCPU-hours."]}}